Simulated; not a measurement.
{"formula": "Cs4SeF2", "space_group": "Cmcm", "property": "spin–orbit splittings at the band edges", "method": {"name": "r²SCAN with spin–orbit coupling", "program": "dft", "known_error": "In our tests on 11 semiconductors with no atom heavier than tellurium, r²SCAN's split-off energies were typically 5% under the measured ones (in Carrier and Wei, arXiv:cond-mat/0403409), while its gaps are usually too narrow, and its spin splittings have had only one test against measurement (Sakano et al., arXiv:1205.3005)."}, "notes": ["The bands, and so the gap, were made self-consistent with spin–orbit coupling, with no atom moved.", "The crystal has an inversion, which with time reversal keeps every level twofold, so no band's spins are split.", "Coordinates of k are in the reciprocal axes of the conventional cell.", "The remaining notes are on the crystal's structure and ground state.", "The gap in r²SCAN+rVV10 is typically 20 to 30% too narrow, by our tests."], "structure": {"cell": {"a": 4.701, "b": 13.563, "c": 14.697}, "sites": [["Cs", "4a", 0, 0, 0], ["Cs", "4c", 0, 0.4258, 0.25], ["Cs", "8f", 0, 0.269, 0.6098], ["Se", "4c", 0, 0.1109, 0.25], ["F", "8f", 0, 0.3708, 0.0576]], "relaxed_in": "r²SCAN+rVV10", "starting_structure": "a calculated one from the Alexandria database"}, "values": {"r²SCAN_gap_without_the_coupling_eV": 2.52, "r²SCAN_gap_with_the_coupling_eV": 2.49, "valence_top_at": "near k = (0, 0.67, 0)", "conduction_bottom_at": "Γ", "valence_spin_splitting_meV": 0, "valence_spin_splitting_coefficient_α_eV_Å": 0, "conduction_spin_splitting_meV": 0, "conduction_spin_splitting_coefficient_α_eV_Å": 0}, "ground_state": {"method": "r²SCAN+rVV10", "program": "dft", "energy_above_hull_meV_per_atom": 43, "magnetic_order": "none"}, "notes_on_the_results": {"notes": ["Without the coupling, neither edge is a threefold level that lies clear of the other bands, so no split-off energy is given."]}, "run_times": {"this_property": ["r²SCAN single point, 2 runs (14 atoms): 12 s (24 k-points) and 12 s (96 k-points) on 4 vCPUs.", "r²SCAN single point with band energies (14 atoms, 24 k-points, bands at 44 k-points): 9 s on 16 vCPUs (Intel Xeon).", "r²SCAN single point with band energies (14 atoms, 24 k-points, bands at 16 k-points): 11 s on 4 vCPUs (AMD EPYC).", "r²SCAN+SOC single point with band energies (14 atoms, 24 k-points, with a search for the band edges over many further k-points): 23 s on 16 vCPUs (Intel Xeon).", "Together these used 11 vCPU-minutes."]}}